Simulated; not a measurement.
{"film": "amorphous In–Ga–Zn oxide (In:Ga:Zn = 2:2:1)", "defect": "one added H", "method": "Plane-wave PAW DFT in VASP 6.6.1, with the potentials In_d, Ga_d_GW, Zn, O and H, at 450 eV, in a periodic amorphous cell of about 72 metal atoms, made self-consistent at the one k-point (¼, ¼, ¼). Each run begins with a rough one in PBEsol, which in a charged cell gives a BRMIX warning, as it starts from neutral atoms. Every run is a single point at a structure that r²SCAN relaxed in our DFT code, in a cell that a learned potential had quenched. A defect's structure is a minimum from a search about one site. It needn't be the lowest there, nor its charge the stable one. The cell has one defect for about 100 O, and a uniform background cancels any charge. Its O are matched to the perfect film's by the least movement, which also names any vacant site, and a distance from the defect is from the nearest of that site and its H. r²SCAN and LAK are meta-GGAs, and HSE06 is a screened hybrid. A shift is a core electron's binding energy, as XPS sees it, less its element's mean in the perfect cell. An initial-state shift has no hole, and is that of the depth of r²SCAN's 1s level, for the metals too. A shift with the hole comes from the cost in total energy of taking an electron from one atom's O 1s, In 3d, Ga 2p or Zn 2p shell and out of the cell, while the valence electrons relax, without spin, and the atoms and the other core electrons are held. That cost less the 1s level's depth is set against its mean over eight O, or two atoms of that metal, drawn at random from the perfect cell, and the difference is added to the initial-state shift. A defect's cell is aligned with the perfect one on the levels of the half of the atoms that lie furthest from the defect. The atoms described are any hydroxyl's O, the nearest metal to any H on metal and, where electrons are trapped, the nearby metal or pair of metals whose spheres gain most s electrons in r²SCAN. Beside an H, those must also match the metals that hold the electrons in our DFT code. If that leaves no O or no metal, the most changed one is added, which is that within 4 Å whose 1s level the defect moves most, up or down. In, Ga and Zn count as bonded to O within 2.65, 2.35 and 2.5 Å, and to H within 2.45, 2.2 and 2.25, and H to O within 1.3.", "film's_making": "The film is modelled by 8 cubic, periodic and stoichiometric cells of 168 atoms, with no surface and no hydrogen of their own. A learned potential cooled each from a melt, at 10 K/ps from 1,900 to 700 K, at no pressure. r²SCAN relaxed the cells to zero pressure, though a cube keeps a shear stress of about 1 GPa, and aged them: it put a vacancy (neutral, and +2) or a proton at each O, or a hydride beside each metal atom, relaxed, undid that and relaxed again, and kept any form that was over 0.04 eV lower with no O–O or metal–metal bond. A wider search can still find lower ones. A sputtered or ALD film isn't made so, and its structure may differ.", "known_errors": "An initial-state shift can have the wrong sign beside a defect: in our first 450 or so defects, r²SCAN's hole added 0.4 to 1.0 eV at a hydroxyl, and took 0.3 to 1.0 eV from a metal with trapped electrons, 0.2 ± 0.1 from a hydride's metal and 0.1 ± 0.2 from an O beside a vacancy. Beside a charged defect that was alone, with no free carriers, the shifts would be roughly 0.2 eV higher for each positive charge and lower for each negative one, which can be 100% of them, and that isn't added. The few drawn atoms leave the zero of the shifts with a hole unsure by about 0.04 eV, or 8% of a shift of 0.5 eV. In five defects' cells, a cutoff of 600 eV or four k-points moved r²SCAN's shifts by at most 0.01 eV, or 2% of their mean size. Between gases, such shifts were within about 5% of those of PySCF with all electrons, though each metal had only two or three gases. No larger cell was tried, and no second code has repeated a film.", "lab_check": "Against hydroxyls' measured O 1s shifts in eight crystalline hydroxides and oxyhydroxides, r²SCAN's were 14% (0.16 eV) off on average, mostly too small, which passes our bar of 25%. LAK's and HSE06's were 12% off. In amorphous InGaZnO₄, ZnGa₂O₄ and ZnAl₂O₄, seven separations of O 1s from a metal's line, less the same in that metal's own oxide, were 92% (0.23 eV) off in r²SCAN, which misses that bar, though the sources themselves scatter by 0.1 to 0.3 eV. The shifts of metal–metal bonds in GaSe and InSe had the right sign and were 33% too small, but are too few for a test. No shift at a vacancy or a hydride was checked.", "series": "XPS shifts: added H atoms in amorphous In–Ga–Zn oxide (In:Ga:Zn = 2:2:1)", "cell": {"name": "cell 8, site 164", "atoms_with_no_defect": "In28 Ga28 Zn14 O98", "side_Å": 12.98, "film's_density_g/cm³": 5.88}, "charge": "+1", "hydrogen_is": "a hydroxyl", "atoms_within_4_Å_of_the_defect_or_described_below,_by_their_numbers_in_this_cell,_xyz_in_Å": "H 168: 0.00 0.00 0.00; O 101: 0.92 -0.39 -0.22; O 137: -1.18 0.98 0.10; In 4: 1.47 1.55 -0.97; In 27: 1.34 -1.57 1.64; O 163: -0.86 -1.77 1.77; In 0: 0.61 -1.20 -2.36; In 19: -2.50 -0.46 1.04; O 155: 0.86 2.60 0.83; Ga 34: -1.03 2.62 0.91; O 116: -1.54 -0.39 -2.65; Zn 63: -2.39 1.11 -1.64; O 82: -0.35 -2.82 -1.64; O 152: 1.62 0.56 -2.89; O 162: 2.52 0.09 2.42; O 111: -2.80 -2.16 -0.23; In 3: -1.06 -3.43 0.24; Zn 58: 1.77 1.84 2.61; O 133: 0.52 3.02 -2.07; O 164: -3.78 0.70 -0.29; O 108: -2.73 0.88 2.65; O 94: 0.94 -3.73 0.95", "about_this_form": ["The film doesn't go back once this defect is undone, so its changes include a lasting rearrangement."], "atoms": [{"line": "O 1s of atom 101", "is": "a hydroxyl's O", "neighbours_(and_how_many_O_each_metal_has)": "In at 2.16 Å (5 O), In at 2.24 Å (6 O), In at 2.30 Å (6 O); H at 1.020 Å", "from_the_defect_Å": 1.02, "in_the_perfect_film": "In at 2.02 Å (5 O), In at 2.11 Å (6 O), In at 2.15 Å (6 O)", "moved_from_there_Å": 0.37, "initial-state_shift_in_r²SCAN_eV": 0.96, "of_which_the_change_from_the_perfect_film_eV": 1.24, "shift_with_the_hole_eV": {"r²SCAN": 1.26, "LAK": 1.38, "HSE06": 1.28}}, {"line": "In 3d of atom 0", "is": "the most changed metal within 4 Å", "neighbours": "O at 2.02, 2.09, 2.21, 2.30, 2.32 and 2.34 Å; nearest metal Ga at 3.04 Å", "from_the_defect_Å": 2.71, "in_the_perfect_film": "O at 2.05, 2.11, 2.14, 2.20, 2.37 and 2.41 Å; nearest metal Ga at 3.11 Å", "moved_from_there_Å": 0.1, "initial-state_shift_in_r²SCAN_eV": 0.09, "of_which_the_change_from_the_perfect_film_eV": 0.35, "shift_with_the_hole_eV": {"r²SCAN": 0.08, "LAK": 0.08, "HSE06": 0.06}}], "other_atoms_within_4_Å": {"columns": "the atom (and its neighbours), its distance from the defect in Å, its initial-state shift in r²SCAN, and the change in that from the perfect film, in eV", "rows": ["O 137 (InGaZn, was In2GaZn) 1.54 -0.04 0.09", "In 4 (5 O) 2.35 0.28 0.01", "In 27 (6 O) 2.64 -0.06 0.19", "O 163 (In4) 2.64 -0.13 -0.03", "In 19 (6 O) 2.75 -0.32 -0.13", "O 155 (InGa2Zn) 2.87 0.82 0.08", "Ga 34 (4 O) 2.96 0.32 0.01", "O 116 (In2GaZn) 3.09 0.32 0.06", "Zn 63 (4 O) 3.10 -0.02 -0.01", "O 82 (In3) 3.28 -0.57 0.06", "O 152 (In3) 3.36 -0.15 0.29", "O 162 (InGaZn) 3.50 -0.31 0.00", "O 111 (In4) 3.54 0.28 -0.01", "In 3 (6 O) 3.60 -0.16 -0.01", "Zn 58 (4 O) 3.65 0.35 -0.03", "O 133 (In3) 3.70 -0.39 -0.18", "O 164 (InGaZn) 3.85 -0.70 -0.08", "O 108 (InGaZn) 3.90 -0.19 -0.13", "O 94 (In3Ga) 3.96 -0.49 0.04"]}, "initial-state_shifts_in_r²SCAN_of_the_cell's_97_O_other_than_a_hydroxyl's": {"mean_change_from_the_perfect_film_of_the_12_within_4_Å_eV": 0.02, "greatest_eV": {"here": 0.83, "at_the_same_sites_in_the_perfect_film": 0.91}, "number_over_+0.8_eV": {"here": 3, "at_the_same_sites_in_the_perfect_film": 1}}, "rough_addition_to_the_shifts_beside_the_defect_if_it_were_alone,_with_no_background_or_free_carriers,_as_a_point_charge_in_the_film's_calculated_static_permittivity_eV": 0.21, "mean_seconds_for_one_hole_on_16_vCPUs,_with_the_last_two_starting_from_r²SCAN's_orbitals": {"the start in PBEsol": 278, "r²SCAN": 429, "LAK": 508, "HSE06": 3062}, "run_times": ["r²SCAN ground state, with core levels and field gradients, in VASP, 2 runs (168 to 169 atoms): 689 to 729 s each on 16 vCPUs (AMD EPYC).", "single points with a core hole in r²SCAN, then LAK, then HSE06, in VASP, 2 runs (169 atoms): 3,933 to 4,625 s each on 16 vCPUs (Intel Xeon).", "LAK ground state, with core levels and field gradients, in VASP (169 atoms): 864 s on 16 vCPUs (Intel Xeon).", "HSE06 ground state, with core levels and field gradients, in VASP (169 atoms): 3,227 s on 16 vCPUs (Intel Xeon)."]}